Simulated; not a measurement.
{"series": "recombinative desorption, as the face changes (reaction: H* + H* → H₂(g); crystal: Si; cover of the other sites: Cl)", "what_changes": "the face", "about": "These values are gathered from the members' own records, and the series may have further members that aren't given here. A pair of members is compared in the methods that have both. The methods disagree on it if two put it in opposite orders, each by more than any stated margin, and it's otherwise too close to tell if one is within that margin. Signs are counted likewise. A percentage is null where the mean size is within the margin. Agreement between methods doesn't show that they're right.", "quantities": [{"quantity": "the barrier from the lowest earlier minimum on the surface to the saddle, in eV", "methods_and_checks": [{"for": ["(001)-2×1 with rebonded SB steps, at two neighbouring rebonded atoms at a step's foot (Si–H and Si–H)"], "about": "Plane-wave PAW DFT on slabs in the DFT code, with no zero-point terms. A learned potential proposed the structures, r²SCAN+rVV10 converged them, and any other method is a single point on those. This sort of step missed our check against measurements. Against 6 measured barriers to the desorption of H₂ from Si, Ge and diamond, and of HCl and HBr from Ge, with zero-point terms added and the lowest of our mechanisms for each, r²SCAN+rVV10 was off by 0.33 eV on average (15% of their mean size), and too high in 4. On the same structures the error was 0.34 eV (15%) in HSE06-D3(BJ), 0.43 eV (19%) in rev-vdW-DF2, 0.49 eV (21%) in RPBE. Of 8 differences over 0.3 eV between those cases, r²SCAN+rVV10 had the right sign in 8, and was off by 0.63 eV (39%) on average. Most of the references rest on desorption peaks with an assumed prefactor, and are uncertain by about 15%. The largest misses, on diamond, are each for one mechanism. RPBE has no dispersion term, so can put a state that dispersion binds, as it does a large adsorbed molecule, far too high. The methods' agreement is therefore also counted without it."}, {"for": ["(001)-2×1, at the two atoms of one dimer (Si–H and Si–H)"], "about": "Plane-wave PAW DFT on slabs in the DFT code, with no zero-point terms. A learned potential proposed the structures, r²SCAN+rVV10 converged them, and any other method is a single point on those. This sort of step missed our check against measurements. Against 6 measured barriers to the desorption of H₂ from Si, Ge and diamond, and of HCl and HBr from Ge, with zero-point terms added and the lowest of our mechanisms for each, r²SCAN+rVV10 was off by 0.33 eV on average (15% of their mean size), and too high in 4. On the same structures the error was 0.34 eV (15%) in HSE06-D3(BJ), 0.43 eV (19%) in rev-vdW-DF2, 0.49 eV (21%) in RPBE. Of 8 differences over 0.3 eV between those cases, r²SCAN+rVV10 had the right sign in 8, and was off by 0.63 eV (39%) on average. Most of the references rest on desorption peaks with an assumed prefactor, and are uncertain by about 15%. The largest misses, on diamond, are each for one mechanism. RPBE has no dispersion term, so can put a state that dispersion binds, as it does a large adsorbed molecule, far too high. The methods' agreement is therefore also counted without it. A value “on a cluster” is a hybrid's on the slab, corrected to the named method on a cluster that is cut from it, and so isn't independent of that hybrid's."}], "members": [{"member": "(001)-2×1 with rebonded SB steps, at two neighbouring rebonded atoms at a step's foot (Si–H and Si–H)", "r²SCAN+rVV10": 2.35, "HSE06-D3(BJ)": 2.32, "rev-vdW-DF2": 2.11, "RPBE": 2.15}, {"member": "(001)-2×1, at the two atoms of one dimer (Si–H and Si–H)", "r²SCAN+rVV10": 2.67, "CCSD(T) on a cluster": 2.86, "HSE06-D3(BJ)": 2.63, "rev-vdW-DF2": 2.5, "RPBE": 2.52, "ωB97M-V on a cluster": 2.85}], "agreement": {"margin": 0.03, "all methods but RPBE and CCSD(T) on a cluster and ωB97M-V on a cluster": {"on_each_member's_sign": {"agree": 2, "disagree": 0}, "on_each_pair's_order": {"agree": 1, "disagree": 0}}, "all methods": {"on_each_member's_sign": {"agree": 2, "disagree": 0}, "on_each_pair's_order": {"agree": 1, "disagree": 0}}, "HSE06-D3(BJ) against r²SCAN+rVV10": {"on_each_member's_sign": {"agree": 2, "disagree": 0}, "on_each_pair's_order": {"agree": 1, "disagree": 0}, "mean_difference": -0.035, "mean_absolute_difference_as_percent_of_the_mean_size": 1.4, "mean_absolute_difference_in_changes_between_members_as_percent_of_their_mean_size": 3.1}, "rev-vdW-DF2 against r²SCAN+rVV10": {"on_each_member's_sign": {"agree": 2, "disagree": 0}, "on_each_pair's_order": {"agree": 1, "disagree": 0}, "mean_difference": -0.205, "mean_absolute_difference_as_percent_of_the_mean_size": 8.2, "mean_absolute_difference_in_changes_between_members_as_percent_of_their_mean_size": 21.9}, "RPBE against r²SCAN+rVV10": {"on_each_member's_sign": {"agree": 2, "disagree": 0}, "on_each_pair's_order": {"agree": 1, "disagree": 0}, "mean_difference": -0.175, "mean_absolute_difference_as_percent_of_the_mean_size": 7.0, "mean_absolute_difference_in_changes_between_members_as_percent_of_their_mean_size": 15.6}}}, {"quantity": "the largest rise on the whole way from the reactants to the products, any desorption included, in eV", "methods_and_checks": [{"for": ["(001)-2×1 with rebonded SB steps, at two neighbouring rebonded atoms at a step's foot (Si–H and Si–H)"], "about": "Plane-wave PAW DFT on slabs in the DFT code, with no zero-point terms. A learned potential proposed the structures, r²SCAN+rVV10 converged them, and any other method is a single point on those. This sort of step missed our check against measurements. Against 6 measured barriers to the desorption of H₂ from Si, Ge and diamond, and of HCl and HBr from Ge, with zero-point terms added and the lowest of our mechanisms for each, r²SCAN+rVV10 was off by 0.33 eV on average (15% of their mean size), and too high in 4. On the same structures the error was 0.34 eV (15%) in HSE06-D3(BJ), 0.43 eV (19%) in rev-vdW-DF2, 0.49 eV (21%) in RPBE. Of 8 differences over 0.3 eV between those cases, r²SCAN+rVV10 had the right sign in 8, and was off by 0.63 eV (39%) on average. Most of the references rest on desorption peaks with an assumed prefactor, and are uncertain by about 15%. The largest misses, on diamond, are each for one mechanism. RPBE has no dispersion term, so can put a state that dispersion binds, as it does a large adsorbed molecule, far too high. The methods' agreement is therefore also counted without it."}, {"for": ["(001)-2×1, at the two atoms of one dimer (Si–H and Si–H)"], "about": "Plane-wave PAW DFT on slabs in the DFT code, with no zero-point terms. A learned potential proposed the structures, r²SCAN+rVV10 converged them, and any other method is a single point on those. This sort of step missed our check against measurements. Against 6 measured barriers to the desorption of H₂ from Si, Ge and diamond, and of HCl and HBr from Ge, with zero-point terms added and the lowest of our mechanisms for each, r²SCAN+rVV10 was off by 0.33 eV on average (15% of their mean size), and too high in 4. On the same structures the error was 0.34 eV (15%) in HSE06-D3(BJ), 0.43 eV (19%) in rev-vdW-DF2, 0.49 eV (21%) in RPBE. Of 8 differences over 0.3 eV between those cases, r²SCAN+rVV10 had the right sign in 8, and was off by 0.63 eV (39%) on average. Most of the references rest on desorption peaks with an assumed prefactor, and are uncertain by about 15%. The largest misses, on diamond, are each for one mechanism. RPBE has no dispersion term, so can put a state that dispersion binds, as it does a large adsorbed molecule, far too high. The methods' agreement is therefore also counted without it. A value “on a cluster” is a hybrid's on the slab, corrected to the named method on a cluster that is cut from it, and so isn't independent of that hybrid's."}], "members": [{"member": "(001)-2×1 with rebonded SB steps, at two neighbouring rebonded atoms at a step's foot (Si–H and Si–H)", "r²SCAN+rVV10": 2.35, "HSE06-D3(BJ)": 2.37, "rev-vdW-DF2": 2.28, "RPBE": 2.15}, {"member": "(001)-2×1, at the two atoms of one dimer (Si–H and Si–H)", "r²SCAN+rVV10": 2.67, "CCSD(T) on a cluster": 2.86, "HSE06-D3(BJ)": 2.63, "rev-vdW-DF2": 2.5, "RPBE": 2.52, "ωB97M-V on a cluster": 2.85}], "agreement": {"margin": 0.03, "all methods but RPBE and CCSD(T) on a cluster and ωB97M-V on a cluster": {"on_each_member's_sign": {"agree": 2, "disagree": 0}, "on_each_pair's_order": {"agree": 1, "disagree": 0}}, "all methods": {"on_each_member's_sign": {"agree": 2, "disagree": 0}, "on_each_pair's_order": {"agree": 1, "disagree": 0}}, "HSE06-D3(BJ) against r²SCAN+rVV10": {"on_each_member's_sign": {"agree": 2, "disagree": 0}, "on_each_pair's_order": {"agree": 1, "disagree": 0}, "mean_difference": -0.01, "mean_absolute_difference_as_percent_of_the_mean_size": 1.2, "mean_absolute_difference_in_changes_between_members_as_percent_of_their_mean_size": 18.8}, "rev-vdW-DF2 against r²SCAN+rVV10": {"on_each_member's_sign": {"agree": 2, "disagree": 0}, "on_each_pair's_order": {"agree": 1, "disagree": 0}, "mean_difference": -0.12, "mean_absolute_difference_as_percent_of_the_mean_size": 4.8, "mean_absolute_difference_in_changes_between_members_as_percent_of_their_mean_size": 31.2}, "RPBE against r²SCAN+rVV10": {"on_each_member's_sign": {"agree": 2, "disagree": 0}, "on_each_pair's_order": {"agree": 1, "disagree": 0}, "mean_difference": -0.175, "mean_absolute_difference_as_percent_of_the_mean_size": 7.0, "mean_absolute_difference_in_changes_between_members_as_percent_of_their_mean_size": 15.6}}}, {"quantity": "the reaction energy, in eV", "methods_and_checks": [{"for": ["(001)-2×1 with rebonded SB steps, at two neighbouring rebonded atoms at a step's foot (Si–H and Si–H)"], "about": "Plane-wave PAW DFT on slabs in the DFT code, with no zero-point terms. A learned potential proposed the structures, r²SCAN+rVV10 converged them, and any other method is a single point on those. This sort of step missed our check against measurements. Against 6 measured barriers to the desorption of H₂ from Si, Ge and diamond, and of HCl and HBr from Ge, with zero-point terms added and the lowest of our mechanisms for each, r²SCAN+rVV10 was off by 0.33 eV on average (15% of their mean size), and too high in 4. On the same structures the error was 0.34 eV (15%) in HSE06-D3(BJ), 0.43 eV (19%) in rev-vdW-DF2, 0.49 eV (21%) in RPBE. Of 8 differences over 0.3 eV between those cases, r²SCAN+rVV10 had the right sign in 8, and was off by 0.63 eV (39%) on average. Most of the references rest on desorption peaks with an assumed prefactor, and are uncertain by about 15%. The largest misses, on diamond, are each for one mechanism. RPBE has no dispersion term, so can put a state that dispersion binds, as it does a large adsorbed molecule, far too high. The methods' agreement is therefore also counted without it."}, {"for": ["(001)-2×1, at the two atoms of one dimer (Si–H and Si–H)"], "about": "Plane-wave PAW DFT on slabs in the DFT code, with no zero-point terms. A learned potential proposed the structures, r²SCAN+rVV10 converged them, and any other method is a single point on those. This sort of step missed our check against measurements. Against 6 measured barriers to the desorption of H₂ from Si, Ge and diamond, and of HCl and HBr from Ge, with zero-point terms added and the lowest of our mechanisms for each, r²SCAN+rVV10 was off by 0.33 eV on average (15% of their mean size), and too high in 4. On the same structures the error was 0.34 eV (15%) in HSE06-D3(BJ), 0.43 eV (19%) in rev-vdW-DF2, 0.49 eV (21%) in RPBE. Of 8 differences over 0.3 eV between those cases, r²SCAN+rVV10 had the right sign in 8, and was off by 0.63 eV (39%) on average. Most of the references rest on desorption peaks with an assumed prefactor, and are uncertain by about 15%. The largest misses, on diamond, are each for one mechanism. RPBE has no dispersion term, so can put a state that dispersion binds, as it does a large adsorbed molecule, far too high. The methods' agreement is therefore also counted without it. A value “on a cluster” is a hybrid's on the slab, corrected to the named method on a cluster that is cut from it, and so isn't independent of that hybrid's."}], "members": [{"member": "(001)-2×1 with rebonded SB steps, at two neighbouring rebonded atoms at a step's foot (Si–H and Si–H)", "r²SCAN+rVV10": 2.35, "HSE06-D3(BJ)": 2.37, "rev-vdW-DF2": 2.28, "RPBE": 2.12}, {"member": "(001)-2×1, at the two atoms of one dimer (Si–H and Si–H)", "r²SCAN+rVV10": 2.28, "CCSD(T) on a cluster": 2.25, "HSE06-D3(BJ)": 2.25, "rev-vdW-DF2": 2.02, "RPBE": 1.88, "ωB97M-V on a cluster": 2.35}], "agreement": {"margin": 0.03, "all methods but RPBE and CCSD(T) on a cluster and ωB97M-V on a cluster": {"on_each_member's_sign": {"agree": 2, "disagree": 0}, "on_each_pair's_order": {"agree": 1, "disagree": 0}}, "all methods": {"on_each_member's_sign": {"agree": 2, "disagree": 0}, "on_each_pair's_order": {"agree": 1, "disagree": 0}}, "HSE06-D3(BJ) against r²SCAN+rVV10": {"on_each_member's_sign": {"agree": 2, "disagree": 0}, "on_each_pair's_order": {"agree": 1, "disagree": 0}, "mean_difference": -0.005, "mean_absolute_difference_as_percent_of_the_mean_size": 1.1, "mean_absolute_difference_in_changes_between_members_as_percent_of_their_mean_size": 71.4}, "rev-vdW-DF2 against r²SCAN+rVV10": {"on_each_member's_sign": {"agree": 2, "disagree": 0}, "on_each_pair's_order": {"agree": 1, "disagree": 0}, "mean_difference": -0.165, "mean_absolute_difference_as_percent_of_the_mean_size": 7.1, "mean_absolute_difference_in_changes_between_members_as_percent_of_their_mean_size": 271.4}, "RPBE against r²SCAN+rVV10": {"on_each_member's_sign": {"agree": 2, "disagree": 0}, "on_each_pair's_order": {"agree": 1, "disagree": 0}, "mean_difference": -0.315, "mean_absolute_difference_as_percent_of_the_mean_size": 13.6, "mean_absolute_difference_in_changes_between_members_as_percent_of_their_mean_size": 242.9}}}]}